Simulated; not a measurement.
{"formula": "ZrCu3", "space_group": "Fm-3m", "property": "orbital make-up of the electronic states", "method": {"name": "r²SCAN, with Löwdin's projections of the states", "program": "our DFT code", "known_error": "In our tests on 61 crystals, our DFT code and VASP agreed within 0.05 eV on a centre and 1 point on a share nine times in ten, but another choice of orbitals often changes a share by 10 to 60% of itself, and typically moves a centre by 0.1 eV, or by 0.3 for an early metal's d and 0.7 for a metal's p."}, "notes": ["Our DFT code projects the states on free atoms' orbitals, made orthogonal by Löwdin's method, and our own script averages over energy, so counts and shares are approximate.", "A shell's centre is the mean energy of the middle 80% of its filled states, over all its element's atoms, and its marks are the means around their 10% and 90% points. Its count includes its share of the bonds, so a formally empty shell has one too.", "Energies are from the Fermi level, and states are counted down to −12 eV, or −17 for Zr 4d. A shell may have gaps between its marks, so its centre is a mean and needn't be a level. Weight in a distant band can pull a mark far out, and the centre too.", "Densities of states are of both spins, and are converged to about 5%, except beside narrow peaks and in dips. Those at the Fermi level are averaged over about 0.1 eV, so beside a steep edge they take in its tail.", "The rest of the states lies in shells that aren't named, such as most elements' outer s, or in no orbital, as between the atoms. Most metals' empty p shells aren't projected on, so their neighbours' counts and shares take in part of that weight."], "caution": "The crystal's structure or ground state is in some doubt; see the notes after the results.", "values": {"filled_shells": {"Zr 4d": {"electrons_per_atom": 3.5, "centre_eV": -2.35, "lower_mark_eV": -4.9, "upper_mark_eV": -0.2}, "Cu 3d": {"electrons_per_atom": 9.7, "centre_eV": -3.11, "lower_mark_eV": -4.2, "upper_mark_eV": -2.1}}, "states_at_the_fermi_level_per_eV_per_atom": 0.68, "mean_states_per_eV_per_atom_in_ranges_from_the_fermi_level": {"−1.5 to 0 eV": 0.61, "−0.3 to 0 eV": 0.87, "0 to 0.3 eV": 0.52, "0 to 1.5 eV": 0.34}, "shares_at_the_fermi_level_percent": {"Zr 4d": 56, "Cu 3d": 17, "the rest": 26}, "states_at_the_fermi_level_per_eV_per_atom_of_its_element": {"Zr 4d": 1.54, "Cu 3d": 0.16}}, "structure": {"cell": {"a": 6.101}, "sites": [["Zr", "4a", 0, 0, 0], ["Cu", "4b", 0.5, 0.5, 0.5], ["Cu", "8c", 0.25, 0.25, 0.25]], "relaxed_in": "r²SCAN", "starting_structure": "a calculated one from the Alexandria database"}, "ground_state": {"method": "r²SCAN", "program": "our DFT code", "energy_above_hull_meV_per_atom": 88, "magnetic_order": "none"}, "notes_on_the_results": {"notes": ["Within 1.5 eV of the Fermi level the density of states, per eV and atom and averaged over about 0.1 eV, is highest (0.95) at −0.15 eV. It stays above half of that from −1.43 to +0.23 eV. Within 1.5 eV of the Fermi level it is lowest (0.20) at +0.90 eV.", "The remaining notes are on the crystal's structure and ground state.", "Another structure of this formula, one built by analogy in space group Pmmn, lies 43 meV per atom below the crystal."]}, "run_times": {"this_property": ["Our DFT code, r²SCAN single point with density of states (4 atoms, 10×10×10 k-mesh, 19×19×19 k-mesh for the density of states): 16 s on 4 vCPUs (Intel Xeon)."]}}